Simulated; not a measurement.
{"formula": "Na3PmDy2Te6", "space_group": "C2/m", "property": "band gap", "method": {"name": "HSE06, without phonons or spin–orbit coupling, but for the values that name the coupling", "program": "our DFT code", "known_error": "In our tests on six semiconductors with 4f electrons in the core, HSE06's gap was narrower than the measured one, mostly an edge of absorption, by 0.35 eV on average and by up to 0.6."}, "notes": ["HSE06's band edges were sought on its k-mesh, at points where the ground state's bands lie at or near their edges, and where its own levels pointed to a narrower gap. So a place that symmetry doesn't fix is usually taken from those bands, and is only rough.", "Real 4f levels can lie within the gap, and absorb light below it.", "Coordinates of k are in the reciprocal axes of the conventional cell.", "The remaining notes are on the crystal's structure and ground state.", "Pm and Dy are calculated as trivalent, with their 4f electrons held in the core, so those moments and levels are left out. Their PAW files are pslibrary's, regenerated with an added f projector that was set by agreement with VASP.", "The ground state's values with spin–orbit coupling are our DFT code's without it, plus the changes that VASP finds in r²SCAN, since our DFT code can't add it with our PAW files that hold 4f electrons in the core."], "caution": "The crystal's structure or ground state is in some doubt; see the notes after the results.", "structure": {"cell": {"a": 7.656, "b": 13.263, "c": 7.854, "beta": 108.97}, "sites": [["Na", "2a", 0, 0, 0], ["Na", "4g", 0, 0.3356, 0], ["Pm", "2d", 0, 0.5, 0.5], ["Dy", "4h", 0, 0.167, 0.5], ["Te", "4i", 0.2394, 0, 0.7371], ["Te", "8j", 0.249, 0.3303, 0.7374]], "relaxed_in": "r²SCAN+rVV10", "starting_structure": "a calculated one from the Alexandria database"}, "values": {"band_gap_eV": 1.74, "gap_type": "indirect", "valence_top_at": "Γ", "conduction_bottom_at": "zone-boundary point k = (0.5, 0.5, −0.5)", "least_direct_gap_eV": 2.38, "least_direct_gap_at": "near k = (0, 0.8, 0)", "band_gap_with_spin_orbit_eV": 1.44, "least_direct_gap_with_spin_orbit_eV": 2.25}, "ground_state": {"method": "r²SCAN+rVV10", "program": "our DFT code", "energy_above_hull_meV_per_atom": 1, "band_gap_eV": 1.41, "band_gap_with_spin_orbit_eV": 1.11, "magnetic_order_without_4f_moments": "none"}, "notes_on_the_results": {"notes": ["The gap with spin–orbit coupling is HSE06's, less the 0.30 eV that the coupling takes from the gap in VASP's r²SCAN on this structure. That is only an estimate, and may be too wide, since VASP's band edges weren't searched for. The least direct gap with it is estimated in the same way. The coupling can't be added in our DFT code, since our PAW files with 4f electrons in the core are only scalar-relativistic.", "The remaining notes are on the crystal's structure and ground state.", "The ground state's band edges weren't searched for again with spin–orbit coupling, so its gap with that may be too wide."]}, "run_times": {"this_property": ["Our DFT code, HSE06 single point with band energies (12 atoms, 36 k-points, bands at 4 k-points): 3.6 min on 16 vCPUs (Intel Xeon)."]}}